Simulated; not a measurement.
{"step": "HI* + Cl* → HCl* + I*", "face": "Ru(0001)", "about": "Part of a network of reactions for the thermal atomic layer deposition of Ru on itself. The slab was cut from the crystal at rev-vdW-DF2's lattice (a = 2.711, c = 4.276 Å), and is 6.4 Å thick, with its lowest 50% of atoms held. In rev-vdW-DF2's tests of this slab with Cl, CO and an adatom, a finer k-mesh than the energies' moved an energy of adsorption by up to 0.01 eV (0.5%), a wider cell (where the site was the same) by 0.01 eV (0.6%), and more held layers by 0.07 eV (3.3%), where the percentages are of those energies' mean size.", "method": "Plane-wave PAW DFT in our DFT code. rev-vdW-DF2 made the structures and vibrations, from starts that learned potentials proposed, and r²SCAN+rVV10, optB88-vdW and RPBE are single points on those structures. optB88-vdW is close kin to rev-vdW-DF2, so their agreement shows little, and RPBE has no dispersion, so it binds large fragments too weakly. A star marks what is adsorbed. Each fragment is alone in its cell on a clean face, where a film that grows is crowded and rough. Energies are electronic, with no zero-point energy unless they say so. The slab is Ru64, with its lowest 32 atoms held, in a cell of 1.02 nm² by 22.5 Å, with a dipole correction. Its k-mesh is 2×2 shifted for structures and 3×3 shifted for energies, which are extrapolated from a Gaussian smearing of 0.2 eV. Each energy had a search for lower electronic states. rev-vdW-DF2's also tested for a magnet, and the other methods have spin only where it found one. Wavenumbers are with the slab held still, so by the reduced mass the stretch of a bond to one of its atoms is too low, by up to about half where that atom is much the lighter. Reactants and products are each at their lowest found, and apart, from runs that aren't among those timed here. Atoms count as bonded within 1.22 times the sum of their covalent radii plus 0.1 Å, and hollows of different stacking aren't told apart.", "search": "The learned potential PET-MAD began 18 scans and 40 guesses with the bonds half made, and refined the lowest, which it also tried at 24 other places. Another learned potential climbed from 32 copies of the lowest tops. DFT tried 3 of the lowest paths, and a lower one may exist. Moves between sites and conformers are taken to be faster than the step. One calculator jumped between all these structures, which is the likely cause of any warning on its trajectory's energy.", "known_errors": ["Against 15 barriers of small molecules on Ru, Rh, Ir and NiAl, derived from measurements (three are those of functionals that match molecular beams, one of them RPBE), the mean absolute error was 0.41 eV (46% of the mean size) in rev-vdW-DF2, 0.50 (55%) in r²SCAN+rVV10, 0.35 (39%) in optB88-vdW and 0.16 (18%) in RPBE. On average rev-vdW-DF2 put the 7 from the gas 0.56 eV (77%) too low, the 5 splittings on the surface 0.29 eV (31%) too low and the 3 recombinations 0.28 eV (22%) too high. In rev-vdW-DF2, 29 differences between them of over 0.2 eV (0.87 on average) were 58% off, and 86% had the right sign. So rev-vdW-DF2 missed our pass mark (0.2 eV and 25%, with differences under 50% off and 85% right in sign). RPBE met it. Trends between faces are barely tested. No measured case had a halogen, a precursor or a large ligand, or was on Mo or a silicide.", "A random 162 steps were searched again on PET-MAD alone, about three times as hard and from another seed. In rev-vdW-DF2 its top was over 0.1 eV lower (about 14% of a typical barrier) in 24, and that much higher in 11. Only 10 of the lower ones were converged saddles that lead to the products, and those were at most 0.5 eV lower.", "As a test of the program alone, VASP made r²SCAN+rVV10 single points on the same structures for 1099 steps of smaller fragments without spin. Its barriers differed from our DFT code's by a mean 0.004 eV (0.6% of their mean size), and by at most 0.03."], "outcome": "The top is a saddle that was converged on DFT's forces, with a negative curvature along its mode. DFT relaxations from its two sides gave the structures before and after it. Those could stop at 0.05 eV/Å, so either may be a shelf and no true minimum.", "top_above_the_reactants_eV": {"rev-vdW-DF2": 0.04, "r²SCAN+rVV10": 0.0, "optB88-vdW": 0.08, "RPBE": 0.16, "range": "0.16 eV, of values near zero (0.08 eV without RPBE)"}, "reaction_energy_eV": {"rev-vdW-DF2": -0.41, "r²SCAN+rVV10": -0.46, "optB88-vdW": -0.4, "RPBE": -0.45, "range": "0.06 eV, 14% of their mean size (0.06 eV without RPBE)", "signs": "agree"}, "rates": {"about": "By transition-state theory, at kT/h over the highest in free energy of the top and the two sides, with no tunnelling, diffusion or count of equivalent paths. Where two fragments meet, a constant is per site, and is to be multiplied by both coverages. The adsorbate's atoms vibrate harmonically on a rigid slab, with imaginary modes and those under 50 cm⁻¹ raised to that, which understates the entropy of what is loosely bound.", "°C": [200, 300, 400], "forward": {"rev-vdW-DF2_zero_point_change_to_the_top_eV": -0.06, "rev-vdW-DF2_prefactor_over_the_top_at_300_°C_per_s": "1.9e+12", "log10_rate_constant_per_s": {"rev-vdW-DF2": [12.5, 12.5, 12.5], "r²SCAN+rVV10": [12.9, 12.8, 12.7], "optB88-vdW": [12.1, 12.1, 12.2], "RPBE": [11.2, 11.4, 11.6], "range": [1.7, 1.4, 1.1], "range_without_RPBE": [0.8, 0.7, 0.5]}}, "backward": {"rev-vdW-DF2_zero_point_change_to_the_top_eV": -0.09, "rev-vdW-DF2_prefactor_over_the_top_at_300_°C_per_s": "5.0e+11", "log10_rate_constant_per_s": {"rev-vdW-DF2": [7.9, 8.5, 9.0], "r²SCAN+rVV10": [7.7, 8.4, 8.9], "optB88-vdW": [7.5, 8.3, 8.8], "RPBE": [6.2, 7.1, 7.8], "range": [1.7, 1.4, 1.2], "range_without_RPBE": [0.4, 0.2, 0.2]}}}, "in_rev-vdW-DF2": {"apart": {"HI*": "I to 1 Ru", "Cl*": "Cl to 3 Ru", "HCl*": "Cl to 1 Ru", "I*": "I to 3 Ru"}, "along_the_path": {"before": {"eV_against_the_top_on_the_structures_mesh": -0.16, "parting_I1–H2_Å": 1.71, "forming_H2–Cl3_Å": 2.63, "bonded": "I to 3 Ru; Cl to 3 Ru"}, "top": {"eV_against_the_top_on_the_structures_mesh": 0.0, "parting_I1–H2_Å": 1.88, "forming_H2–Cl3_Å": 1.69, "bonded": "I to 3 Ru; Cl to 3 Ru"}, "after": {"eV_against_the_top_on_the_structures_mesh": -0.4, "parting_I1–H2_Å": 2.84, "forming_H2–Cl3_Å": 1.32, "bonded": "I to 3 Ru; Cl to 1 Ru"}}, "at_the_top": {"bonds_to_the_slab_Å": {"I1–Ru(s)": [2.76, 2.77, 3.17], "Cl3–Ru(s)": [2.54, 2.55, 2.81]}, "own_bonds_Å": {"I1–H2": 1.88, "H2–Cl3": 1.69}, "bader_charge_e": -0.31, "bader_charges_e": {"I1": -0.04, "H2": 0.16, "Cl3": -0.43}, "work_function_eV": {"clean": 5.3, "with_it": 4.7}, "d_band_centre_of_the_bonded_atoms_when_clean_eV": -1.46, "largest_move_of_a_slab_atom_Å": 0.05, "wavenumbers_cm-1": "366i 49 54 96 103 191 294 559 763", "structure_Å": "I1 0.00 0.00 2.40; H2 -0.68 -1.73 2.64; Cl3 -1.31 -3.20 2.10; Ru(s) -1.33 -0.28 0.00; Ru(s) 0.04 2.07 0.00; Ru(s) 1.39 -0.31 0.03; Ru(s) 0.03 -2.71 -0.01; Ru(s) -1.33 -5.06 -0.01; Ru(s) -2.69 -2.67 0.02"}}, "notes_on_the_results": {"doubts": ["The minimum just before the top, with the reactants side by side, lies 0.14 eV below them apart, so the barrier from there is that much higher."]}, "run_times": ["a search for a fragment's poses with the learned potential PET-MAD (66 atoms): 152 s on 16 vCPUs (AMD EPYC).", "a search for a step's saddles with the learned potential PET-MAD (67 atoms): 1,155 s on 16 vCPUs (AMD EPYC).", "rev-vdW-DF2 search for a saddle and its ends in our DFT code, with the learned potential PET-MAD choosing the steps (67 atoms): 773 s on 16 vCPUs (AMD EPYC).", "rev-vdW-DF2 relaxation of a slab in our DFT code (64 atoms): 29 s on 16 vCPUs (AMD EPYC).", "rev-vdW-DF2 single point on a slab in our DFT code, with a search for lower electronic states, 3 runs (64 to 67 atoms): 16 to 315 s each on 16 vCPUs (AMD EPYC).", "r²SCAN+rVV10 single point on a slab in our DFT code, with a search for lower electronic states, 2 runs (64 to 67 atoms): 130 to 170 s each on 16 vCPUs (AMD EPYC).", "optB88-vdW single point on a slab in our DFT code, with a search for lower electronic states, 2 runs (64 to 67 atoms): 32 to 75 s each on 16 vCPUs (AMD EPYC).", "RPBE single point on a slab in our DFT code, with a search for lower electronic states, 2 runs (64 to 67 atoms): 24 to 40 s each on 16 vCPUs (AMD EPYC).", "searches for saddles and their ends with a learned potential, and not DFT (67 atoms): 15 s on one shared H100.", "rev-vdW-DF2 force constants of an adsorbate by finite differences in our DFT code (67 atoms): 196 s on 16 vCPUs (AMD EPYC)."]}